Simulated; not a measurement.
{"formula": "PtSiSb", "space_group": "Pbca", "property": "point defect", "of": {"defect": "interstitial H"}, "method": {"name": "HSE06 supercell at one k-point, with the atoms held where r²SCAN left them after a search in PBEsol, and corrected for its size", "program": "VASP 6.6.1, with our DFT code for the band gap and the permittivities, and pydefect 0.10.1 for the correction", "known_error": "Hydrogen's levels were 0.09 eV from measured ones on average in eight semiconductors."}, "notes": ["Charges from +1 to −1 were calculated, in a supercell of 96 atoms whose images lie 12.8 Å apart. There, at one mean-value k-point, away from Γ, VASP relaxed 14 defect structures with PBEsol, and then, with r²SCAN, the best at each charge that the defect held. A relaxation stops, often at its first step in the second functional, once it is predicted to gain under 4 meV more in the first or 8 meV in the second, and that gain is counted. One that runs out of steps may have up to 50 meV left. The size correction (after Kumagai and Oba) uses a static permittivity of 27 to 30 by axis, from our DFT code's perturbation theory with r²SCAN. That functional gives this crystal a direct gap of only 0.39 eV, so the permittivity is a rough one, from a coarse k-mesh that avoids the points of high symmetry.", "This method can miss carriers that trap themselves on low-spin Co in its oxides, so it may miss one on Pt here, and a shallow level may in truth be deep.", "Only its likeliest places were calculated, so a lower one may have been missed. Only the nearest neighbours are listed, so longer bonds may be left out.", "A shallow level's depth isn't the hybrid's own, since the model takes its mass and permittivity from the study in r²SCAN."], "caution": "Some of these results are doubtful; see the notes after them.", "structure": {"cell": {"a": 6.358, "b": 6.375, "c": 11.552}, "sites": [["Pt", "8c", 0.0114, 0.1188, 0.1064], ["Si", "8c", 0.1449, 0.7344, 0.5739], ["Sb", "8c", 0.1161, 0.0066, 0.3271]], "relaxed_in": "r²SCAN", "starting_structure": "a measured one from the Crystallography Open Database"}, "values": {"host_band_gap_eV": 0.38, "stable_charges": [1, 0], "transition_levels": [{"charges": "+1/0", "above_valence_band_eV": 0.38, "below_conduction_band_eV": 0.0, "kind": "shallow donor"}]}, "ground_state": {"method": "r²SCAN", "program": "our DFT code", "energy_above_hull_meV_per_atom": 0, "magnetic_order": "none"}, "notes_on_the_results": {"notes": ["VASP then ran HSE06 on three of the defect's structures and on the perfect cell, with the atoms held. Those are the states that were stable in r²SCAN or might become so, and the hybrid hasn't tested any other charge. The valence-band top is the perfect cell's highest level, moved by r²SCAN's step from its k-point to the true top, and the gap of 0.4 eV is HSE06's by our DFT code. These values leave out spin–orbit coupling, which widens the ground state's gap by 0.02 eV.", "As the Fermi level rises through the gap, the defect's charge goes from +1 to 0. (+1/0) is shallow: no deeper state of its electron was found, and a hydrogen-like model with a calculated band mass of 0.51 free-electron masses binds it by under 0.01 eV. No negative state was found to be stable in the gap (though the crossing (+1/−1) lies only 0.26 eV inside the conduction band).", "Counting from the valence-band top, the study from r²SCAN's energies, in the same gap, has (+1/0) shallow, under 0.01 eV from the conduction-band bottom by a hydrogen-like model.", "At a charge of +1, it has 1 Pt at 1.63 Å and 1 Si at 1.78 Å.", "In HSE06 some of the charge is in a band at a charge of 0, so that state is left out.", "These further numbers aren't settled. A state at a charge of 0 isn't counted, since some of the charge is in a band. If it is counted, then by HSE06's own states, at +1, 0 and −1, (+1/0) lies 0.14 eV inside the conduction band. The energy of so spread an electron depends on the cell. At its one k-point, the perfect crystal's lowest empty level lies 0.30 eV above the conduction-band bottom, and the electron gains up to 0.07 eV by exchange with itself.", "The remaining notes are on the crystal's structure and ground state.", "The ground state's band edges weren't searched for again with spin–orbit coupling, so its gap with that may be too wide.", "Without spin–orbit coupling, a narrow gap in r²SCAN of a compound of Sb, Te, Hg or Tl can be too wide as well as too narrow."]}, "run_times": {"this_property": ["Our DFT code, r²SCAN single point (24 atoms, 18 k-points): 10 s on 4 vCPUs (AMD EPYC).", "Our DFT code, HSE06 single point with band energies, 3 runs (24 atoms, 54 k-points): from 5.7 min (bands at 14 k-points) to 9.5 min (bands at 15 k-points) on 32 vCPUs (AMD EPYC), summing to 22 min.", "Our DFT code, r²SCAN single point with band energies (24 atoms, 75 k-points, bands at 4 k-points): 38 s on 4 vCPUs (AMD EPYC).", "Our DFT code, r²SCAN DFPT permittivity and Born charges with their ground state (24 atoms, 18 k-points): 25 min on 4 vCPUs (AMD EPYC).", "Our DFT code, r²SCAN DFPT Γ-point phonons with their ground state (24 atoms, 18 k-points): 31 min on 16 vCPUs (AMD EPYC).", "pydefect, finite-size charge corrections, 16 runs: 2 to 3 s each on 4 vCPUs, summing to 34 s.", "Its runs, timed or not, include those on the perfect crystal, and the semilocal search for the defect's structures."]}}